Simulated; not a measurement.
{"formula": "LiRh(SO4)2", "space_group": "C2/m", "property": "electric field gradients and quadrupole couplings", "method": {"name": "r²SCAN", "program": "dft", "known_error": "In our tests on 74 crystals, 83 quadrupole couplings of various elements lay typically 10% from the measured ones, and within 25% four times in five, though small ones can be far off."}, "notes": ["The gradients are for atoms at rest. Vzz is the tensor's principal value of largest size. A coupling is the size of eQVzz/h, for the isotope's tabulated quadrupole moment Q (Stone, IAEA, INDC(NDS)-0833, 2021). A site's number counts its element's sites in the structure's order.", "The remaining notes are on the crystal's structure and ground state.", "In our tests on compounds of Rh, Ir, Pd, Pt or Au with oxygen or a halogen, the gap in r²SCAN was typically 30 to 50% narrower than HSE06's, which may itself be too wide."], "caution": "Some of these results are doubtful; see the notes after them.", "values": {"sites": {"Li": {"Vzz_1e21_V_per_m2": -0.149, "asymmetry": 0.02, "Vzz_axis": "towards a neighbouring O", "isotope": "7Li", "quadrupole_coupling_size_MHz": 0.144, "highest_NQR_line_MHz": 0.072}, "Rh": {"Vzz_1e21_V_per_m2": 1.98, "asymmetry": 0.91}, "S": {"Vzz_1e21_V_per_m2": -2.76, "asymmetry": 0.23, "isotope": "33S", "quadrupole_coupling_size_MHz": 4.64, "highest_NQR_line_MHz": 2.34}, "O1": {"Vzz_1e21_V_per_m2": 12.7, "asymmetry": 0.25, "isotope": "17O", "quadrupole_coupling_size_MHz": 7.87, "highest_NQR_line_MHz": 2.33}, "O2": {"Vzz_1e21_V_per_m2": 15.0, "asymmetry": 0.58, "isotope": "17O", "quadrupole_coupling_size_MHz": 9.3, "highest_NQR_line_MHz": 2.64}, "O3": {"Vzz_1e21_V_per_m2": 15.2, "asymmetry": 0.62, "isotope": "17O", "quadrupole_coupling_size_MHz": 9.39, "highest_NQR_line_MHz": 2.64}}}, "structure": {"cell": {"a": 7.873, "b": 5.174, "c": 6.499, "beta": 92.01}, "sites": [["Li", "2a", 0, 0, 0], ["Rh", "2c", 0, 0, 0.5], ["S", "4i", 0.3473, 0, 0.2672], ["O", "4i", 0.2431, 0, 0.082], ["O", "4i", 0.254, 0, 0.4614], ["O", "8j", 0.0383, 0.2654, 0.7312]], "relaxed_in": "r²SCAN", "starting_structure": "a calculated one, made by putting other elements into a structure from the Materials Project or the Crystallography Open Database and relaxing it with the learned potential PET-OMat"}, "ground_state": {"method": "r²SCAN", "program": "dft", "energy_above_hull_meV_per_atom": 0, "magnetic_order": "none"}, "notes_on_the_results": {"notes": ["Where the asymmetry is near 1, Vzz's sign and axis say little."]}, "run_times": {"this_property": ["r²SCAN single point with electric field gradients (12 atoms, 288 k-points): 27 s on 4 vCPUs (Intel Xeon)."]}}